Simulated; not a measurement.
{"formula": "YAgSeS", "space_group": "Cmm2", "property": "phonon spectrum", "method": {"name": "harmonic phonons by finite displacements in r²SCAN", "program": "The DFT code for the forces and phonopy 4.13 for the interpolation, with our own scripts for the force constants and sums", "known_error": "In our tests of r²SCAN on insulators without moments, the highest optical frequency at Γ, without any longitudinal shift, was typically 1.3% from the measured one (91 crystals) and the entropy at 298 K 1.2% (62), with nine in ten within about 6 and 4%, but one soft polar mode was 30% too low."}, "notes": ["The force constants are from frozen waves at 6 distinct wavevectors, on a superlattice that is at least 8 Å across.", "The LO–TO splitting is from Born charges and ε∞ found by perturbation theory with r²SCAN.", "The optical frequencies at Γ are without the shift of the longitudinal modes.", "On a superlattice under 10 Å across the displacements may be off by 5% or more, since it has few of the long waves on which they rest.", "The sums over the modes are given whether or not the crystal survives to each temperature, and leave out anharmonicity and thermal expansion.", "An instability between the calculated wavevectors could be missed, as could a weak one to a uniform strain.", "The Debye temperature is that of a Debye spectrum with the same mean frequency, and can lie far from the usual one, which rests on the sound waves.", "The dispersion's lines are in the reciprocal axes of the conventional cell, and run from Γ up to the wave that doubles the primitive cell. A point with * is interpolated, which is least sure for the lowest branches, and can make a real mode imaginary. At ζ = 0 the longitudinal modes have their shift for that direction. On a superlattice under 10 Å across, a low mode with * can be off by half or more, as one was in our test of HfVGe.", "Wavevectors q are in the reciprocal axes of the conventional cell.", "The remaining notes are on the crystal's structure and ground state.", "r²SCAN puts Cu's and Ag's filled d levels too high, so such a compound's gap is typically 0.6 to 1.1 eV too narrow, and can close."], "structure": {"cell": {"a": 9.187, "b": 9.682, "c": 4.173}, "sites": [["Ag", "4c", 0.25, 0.25, 0], ["Y", "2a", 0, 0, 0.1797], ["Y", "2b", 0, 0.5, 0.7296], ["Se", "4e", 0, 0.2032, 0.6828], ["S", "4d", 0.3008, 0, 0.2236]], "relaxed_in": "r²SCAN", "starting_structure": "a calculated one from the Open Quantum Materials Database"}, "values": {"has_imaginary_modes": false, "highest_frequency_cm-1": 313, "optical_frequencies_at_gamma_cm-1": [35, 63, 68, 73, 81, 81, 82, 117, 143, 146, 152, 162, 165, 178, 180, 208, 210, 217, 219, 236, 296], "highest_longitudinal_frequency_at_gamma_cm-1": 306, "frequencies_at_zone_boundary_cm-1": {"q = (0, 0, 1/2)": [33, 48, 50, 61, 76, 77, 88, 99, 106, 120, 136, 140, 152, 153, 166, 175, 178, 191, 201, 218, 219, 243, 254, 278], "q = (1, 0, 1/2)": [33, 40, 46, 52, 79, 81, 82, 84, 112, 122, 128, 139, 150, 151, 157, 169, 173, 189, 207, 214, 219, 240, 249, 276], "q = (1/2, 1/2, 0)": [36, 37, 48, 52, 63, 64, 81, 88, 106, 108, 121, 121, 144, 145, 154, 160, 189, 194, 213, 213, 218, 221, 281, 300], "q = (1/2, 1/2, 1/2)": [37, 38, 59, 64, 72, 73, 85, 86, 92, 98, 139, 142, 151, 155, 170, 175, 186, 186, 206, 214, 223, 247, 259, 263], "q = (1, 0, 0)": [43, 46, 50, 52, 55, 58, 64, 69, 94, 104, 134, 136, 154, 159, 161, 171, 174, 192, 211, 213, 217, 235, 238, 306]}, "dispersion_cm-1": {"(ζ, 0, 0)": {"ζ = 0": [0, 0, 0, 35, 63, 69, 73, 81, 81, 82, 117, 143, 152, 162, 163, 168, 178, 180, 208, 210, 218, 219, 296, 306], "ζ = 1/4*": [19, 21, 36, 37, 64, 67, 78, 79, 81, 91, 121, 145, 153, 155, 163, 166, 178, 179, 211, 211, 217, 219, 290, 310], "ζ = 1/2*": [33, 35, 42, 50, 64, 64, 73, 85, 88, 115, 129, 130, 149, 155, 164, 164, 174, 184, 212, 213, 216, 225, 274, 313], "ζ = 3/4*": [41, 43, 47, 52, 58, 59, 68, 84, 96, 103, 132, 134, 152, 160, 161, 167, 172, 189, 211, 213, 217, 234, 250, 310], "ζ = 1": [43, 46, 50, 52, 55, 58, 64, 69, 94, 104, 134, 136, 154, 159, 161, 171, 174, 192, 211, 213, 217, 235, 238, 306]}, "(0, ζ, 0)": {"ζ = 0": [0, 0, 0, 35, 63, 68, 73, 81, 81, 82, 117, 146, 146, 152, 165, 172, 178, 208, 210, 217, 217, 236, 251, 296], "ζ = 1/4*": [17, 19, 35, 36, 63, 67, 74, 77, 80, 88, 121, 137, 147, 155, 157, 165, 186, 207, 210, 215, 218, 236, 249, 298], "ζ = 1/2*": [32, 34, 37, 53, 62, 64, 72, 80, 93, 99, 113, 128, 148, 150, 160, 167, 184, 208, 209, 212, 220, 236, 245, 301], "ζ = 3/4*": [39, 44, 45, 55, 57, 58, 71, 78, 92, 102, 126, 133, 149, 152, 162, 171, 176, 201, 210, 211, 219, 236, 240, 305], "ζ = 1": [43, 46, 50, 52, 55, 58, 64, 69, 94, 104, 134, 136, 154, 159, 161, 171, 174, 192, 211, 213, 217, 235, 238, 306]}, "(0, 0, ζ)": {"ζ = 0": [0, 0, 0, 35, 63, 68, 73, 81, 81, 82, 117, 143, 146, 162, 165, 171, 180, 189, 208, 217, 219, 236, 268, 298], "ζ = 1/8*": [20, 22, 35, 39, 63, 68, 78, 81, 83, 96, 120, 142, 147, 161, 161, 171, 179, 190, 207, 217, 218, 237, 267, 295], "ζ = 1/4*": [34, 36, 39, 56, 66, 69, 83, 86, 103, 125, 128, 136, 147, 150, 161, 169, 179, 192, 205, 218, 218, 239, 262, 288], "ζ = 3/8*": [33, 45, 48, 60, 73, 73, 86, 91, 120, 127, 130, 136, 147, 151, 164, 171, 179, 192, 202, 218, 219, 242, 257, 281], "ζ = 1/2": [33, 48, 50, 61, 76, 77, 88, 99, 106, 120, 136, 140, 152, 153, 166, 175, 178, 191, 201, 218, 219, 243, 254, 278]}}, "density_of_states": {"bin_width_cm-1": 20, "percent_of_modes": [0, 7, 9, 11, 9, 6, 7, 11, 9, 5, 10, 5, 4, 3, 2, 1]}, "mean_frequency_cm-1": 141, "mean_frequency_by_element_cm-1": {"Ag": 71, "Y": 133, "Se": 140, "S": 219}, "debye_temperature_of_the_mean_frequency_K": 271, "widest_gap_cm-1": 0, "zero_point_energy_meV_per_atom": 26.2, "vibrational_free_energy_meV_per_atom": {"50 K": 25, "100 K": 19, "200 K": -5, "298 K": -40, "600 K": -192, "1000 K": -453}, "vibrational_entropy_J_per_K_mol_atoms": {"50 K": 6.2, "100 K": 15.7, "200 K": 29.9, "298 K": 39.1, "600 K": 56.1, "1000 K": 68.8}, "isochoric_heat_capacity_J_per_K_mol_atoms": {"50 K": 9.7, "100 K": 17.6, "200 K": 22.5, "298 K": 23.8, "600 K": 24.6, "1000 K": 24.8}, "isochoric_specific_heat_at_298_K_J_per_g_K": 0.309, "mean_on_site_force_constant_N_per_m": {"Ag": 42, "Y": 107, "Se": 102, "S": 97}, "rms_displacement_along_one_axis_at_298_K_Å": {"Ag": 0.155, "Y": 0.095, "Se": 0.101, "S": 0.1}, "rms_displacement_along_one_axis_at_0_K_Å": {"Ag": 0.052, "Y": 0.042, "Se": 0.043, "S": 0.053}, "rms_displacement_by_axis_at_298_K_Å": {"Ag": {"a": 0.13, "b": 0.134, "c": 0.194}, "Y": {"a": 0.098, "b": 0.095, "c": 0.093}, "Se": {"a": 0.118, "b": 0.084, "c": 0.098}, "S": {"a": 0.085, "b": 0.114, "c": 0.1}}}, "ground_state": {"method": "r²SCAN", "program": "dft", "energy_above_hull_meV_per_atom": 21, "magnetic_order": "none"}, "notes_on_the_results": {"notes": ["The zone's boundary is listed only where a wave doubles the cell. The softest mode there has 92% of its kinetic energy on Ag, and moves the atoms mostly along c. Ag moves furthest.", "The spectrum has no gap wider than 6 cm⁻¹."]}, "run_times": {"this_property": ["r²SCAN single point, 15 runs (8 atoms, 128 k-points): 16 to 24 s each on 4 vCPUs (AMD EPYC), summing to 5.3 min.", "r²SCAN single point, 47 runs (16 atoms): from 11 s to 20 s (both of those: 64 k-points) on 16 vCPUs (AMD EPYC), summing to 11 min.", "r²SCAN DFPT permittivity and Born charges with their ground state (8 atoms, 128 k-points, further k-points of its own for the field's response): 31 s on 16 vCPUs (AMD EPYC).", "phonopy, phonon spectrum and thermal properties from given force constants (8 atoms): 2 s on 4 vCPUs (AMD EPYC).", "phonopy, phonon density of states from given force constants (8 atoms): 1 s on 4 vCPUs (AMD EPYC).", "phonopy, phonon dispersion from given force constants (8 atoms): 2 s on 4 vCPUs (AMD EPYC).", "Together these used 3.3 vCPU-hours."]}}